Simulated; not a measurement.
{"fragment": "cyclo[C(CH3)(SiCl3)CHCHCHCH]", "formula": "SiC6H7Cl3", "face": "ZrSi₂(021)", "about": "Part of a network of reactions for the thermal atomic layer deposition of ZrSi2 on itself. The slab was cut from the crystal at rev-vdW-DF2's lattice (a = 3.698, b = 14.789, c = 3.674 Å), and is 8.9 Å thick, with its lowest 56% of atoms held and Si outermost. In rev-vdW-DF2 it had the lowest surface energy, by only 2.8%, of 36 endings of 9 low-index faces that aren't polar, each in its smallest cell, at chemical potentials midway between those of the film's equilibria with its two neighbouring solids. In rev-vdW-DF2's tests of this slab with Cl, CO and an adatom, a finer k-mesh than the energies' moved an energy of adsorption by up to 0.02 eV (1.3%), a wider cell (where the site was the same) by 0.03 eV (2.3%), and more held layers by 0.10 eV (7.1%), where the percentages are of those energies' mean size. By rev-vdW-DF2's static energies this ending would take up more Si even at the film's Si-poor limit, so a lone fragment here binds to a face that would probably be partly covered.", "method": "Plane-wave PAW DFT. rev-vdW-DF2 made the structures and vibrations, from starts that learned potentials proposed, and r²SCAN+rVV10, optB88-vdW and RPBE are single points on those structures. optB88-vdW is close kin to rev-vdW-DF2, so their agreement shows little, and RPBE has no dispersion, so it binds large fragments too weakly. A star marks what is adsorbed. Each fragment is alone in its cell on a clean face, where a film that grows is crowded and rough. Energies are electronic, with no zero-point energy unless they say so. The slab is Zr30Si60, with its lowest 50 atoms held, in a cell of 1.53 nm² by 27.5 Å, with a dipole correction. Its k-mesh is 2×2 shifted for structures and 2×2 shifted for energies, which are extrapolated from a Gaussian smearing of 0.2 eV. Each energy had a search for lower electronic states. rev-vdW-DF2's also tested for a magnet, and the other methods have spin only where it found one. Free molecules and solids were relaxed in rev-vdW-DF2 too, in cells and meshes of their own, and each method has one cutoff for them and the slab. Atoms count as bonded within 1.22 times the sum of their covalent radii plus 0.1 Å, and hollows of different stacking aren't told apart. Wavenumbers are with the slab held still, so by the reduced mass the stretch of a bond to one of its atoms is too low, by up to about half where that atom is much the lighter.", "search": "The learned potential PET-MAD relaxed 112 starts, which were made by bringing the free molecule down onto the face, so a form that lies behind a barrier isn't among them. It then tried 96 changes to the lowest. Another learned potential relaxed 144 more starts. DFT relaxed 4 of the proposed structures.", "known_errors": ["Against 9 binding energies of H, O and small molecules on Ru, Rh and Ir, derived from measurements, the mean absolute error was 0.33 eV (29% of the mean size) in rev-vdW-DF2, 0.49 (43%) in r²SCAN+rVV10, 0.33 (29%) in optB88-vdW and 0.29 (25%) in RPBE. In rev-vdW-DF2, all of them were too strong. RPBE's error is mostly that of NH₃ and two alkanes, which it binds too weakly or not at all. In rev-vdW-DF2, 7 differences between them of over 0.2 eV (0.61 on average) were 25% off, and 100% had the right sign. So rev-vdW-DF2 missed our pass mark (0.2 eV and 25%, with differences under 50% off and 85% right in sign). Trends between faces are barely tested. No measured case had a halogen, a precursor or a large ligand, or was on Mo or a compound.", "A random 75 early fragments were searched again, about three times as hard and from another seed. In rev-vdW-DF2 that found a state over 0.1 eV lower (3% of a mean formation energy) in 6 of them, by at most 0.8 eV. The larger ones among them had had about 50 to 65 starts on PET-MAD, where later ones have 112."], "adsorption_energy_eV": {"reaction": "cyclo[C(CH3)(SiCl3)CHCHCHCH](g) → cyclo[C(CH3)(SiCl3)CHCHCHCH]*", "rev-vdW-DF2": -1.12, "r²SCAN+rVV10": -1.25, "optB88-vdW": -1.17, "RPBE": 0.37, "range": "1.62 eV, 166% of their mean size (0.13 eV without RPBE)", "signs": "differ, but only by RPBE's"}, "formation_energy_eV": {"reaction": "6 CH4(g) + SiH4(g) + 3 HCl(g) → cyclo[C(CH3)(SiCl3)CHCHCHCH]* + 12 H2(g)", "rev-vdW-DF2": 2.91, "r²SCAN+rVV10": 3.52, "optB88-vdW": 2.73, "RPBE": 5.74, "range": "3.01 eV, 81% of their mean size (0.79 eV without RPBE)", "signs": "agree"}, "desorption": {"about": "Whole, by detailed balance with an ideal gas, assuming that every collision sticks with no barrier, on 15 sites a nm². It may react sooner. The adsorbate's atoms vibrate harmonically on a rigid slab, with imaginary modes and those under 50 cm⁻¹ raised to that, which understates the entropy of what is loosely bound.", "°C": [200, 300, 400], "rev-vdW-DF2_zero_point_change_on_adsorbing_eV": -0.03, "free_energy_of_adsorption_at_10_Pa_eV": {"rev-vdW-DF2": [0.32, 0.62, 0.92], "r²SCAN+rVV10": [0.19, 0.49, 0.79], "optB88-vdW": [0.27, 0.57, 0.87]}, "log10_rate_constant_per_s": {"rev-vdW-DF2": [7.1, 9.2, 10.5], "r²SCAN+rVV10": [5.8, 8.0, 9.6], "optB88-vdW": [6.6, 8.7, 10.2], "range": [1.3, 1.2, 0.9]}, "unbound_at_this_structure_or_too_weakly_bound_for_a_rate_in": ["RPBE"]}, "in_rev-vdW-DF2": {"bonded": "C to 1 Si (×2)", "bonds_to_the_slab_Å": {"C10–Si(s)": [2.01], "C12–Si(s)": [2.01]}, "own_bonds_Å": {"C1–C5": 1.53, "C5–Si6": 1.9, "Si6–Cl7": 2.06, "Si6–Cl8": 2.06, "Si6–Cl9": 2.06, "C5–C10": 1.58, "C10–C12": 1.59, "C12–C14": 1.5, "C5–C16": 1.51, "C14–C16": 1.34}, "bader_charge_e": -1.21, "bader_charges_e": {"C1": -0.01, "C5": -0.61, "Si6": 2.76, "Cl7": -0.73, "Cl8": -0.74, "Cl9": -0.73, "C10": -0.56, "C12": -0.55, "C14": -0.03, "C16": -0.06}, "work_function_eV": {"clean": 4.93, "with_it": 4.68}, "largest_move_of_a_slab_atom_Å": 0.25, "wavenumbers_cm-1": "21 29 36 56 70 100 114 147 169 188 203 221 250 258 286 348 379 415 509 546 564 577 613 703 733 766 814 828 916 925 976 1032 1065 1068 1110 1120 1144 1157 1237 1311 1355 1432 1438 1595 2647 2706 2915 2982 2999 3084 3106", "poses_and_their_eV_above_it_on_the_structures_mesh": [["C to 1 Si (×2)", 0.0], ["H to 1 Zr; C to 1 Si (×2)", 0.06], ["C to 1 Si and 1 Zr; H to 1 Zr; C to 1 Si", 0.35]], "structure_Å": "C1 0.00 0.00 2.53; H2 -0.39 -0.06 3.55; H3 -0.30 0.97 2.10; H4 -0.48 -0.80 1.94; C5 1.52 -0.18 2.50; Si6 2.28 1.10 3.69; Cl7 4.34 1.11 3.57; Cl8 1.62 2.99 3.21; Cl9 1.74 0.70 5.63; C10 2.22 -0.08 1.09; H11 2.78 0.89 1.04; C12 3.34 -1.21 1.09; H13 4.33 -0.73 1.27; C14 2.98 -2.05 2.29; H15 3.49 -2.99 2.51; C16 1.98 -1.53 3.01; H17 1.54 -1.98 3.90; Si(s) 0.98 -0.21 -0.48; Si(s) 3.44 -2.40 -0.52"}, "run_times": ["a search for a fragment's poses with the learned potential PET-MAD (107 atoms): 1,268 s on 16 vCPUs (Intel Xeon).", "relaxations with a learned potential, and not DFT (107 atoms): 26 s on one shared H100.", "rev-vdW-DF2 relaxation of a slab, 5 runs (90 to 107 atoms): 52 to 545 s each on 16 vCPUs (AMD EPYC, Intel Xeon).", "rev-vdW-DF2 single point on a slab, with a search for lower electronic states, 3 runs (90 to 107 atoms): 38 to 241 s each on 16 vCPUs (AMD EPYC, Intel Xeon).", "r²SCAN+rVV10 single point on a slab, with a search for lower electronic states, 2 runs (90 to 107 atoms): 124 to 129 s each on 16 vCPUs (AMD EPYC).", "optB88-vdW single point on a slab, with a search for lower electronic states, 2 runs (90 to 107 atoms): 42 to 113 s each on 16 vCPUs (AMD EPYC, Intel Xeon).", "RPBE single point on a slab, with a search for lower electronic states, 2 runs (90 to 107 atoms): 37 to 39 s each on 16 vCPUs (AMD EPYC).", "rev-vdW-DF2 force constants of an adsorbate by finite differences in the DFT code, 3 runs (107 atoms): 669 to 1,409 s each on 16 vCPUs (AMD EPYC, Intel Xeon)."]}